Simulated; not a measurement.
{"formula": "C10H6N2O4S2", "space_group": "P2_1/c", "property": "Bader charges", "method": {"name": "r²SCAN+rVV10, with Bader's analysis of the density", "program": "our DFT code", "known_error": "In our tests on over 100 crystals, our DFT code's and VASP's mean charges of an element differed by 0.01 e in the median, and by about 0.3 e at most, in perchlorates, where our DFT code's match a calculation with all the electrons."}, "notes": ["Sites are numbered by element in the order of the structure's list, and are given only where an element's atoms differ by 0.05 e or more.", "A Bader charge is not an oxidation state: in a salt it's usually smaller, and in an alloy it also counts how the atoms share the space.", "Our own script averages the atoms' charges, and gives any maximum of the density on a bond between two like atoms of a non-metal or metalloid to those atoms."], "caution": "The crystal's structure or ground state is in some doubt; see the notes after the results.", "values": {"mean_charges_e": {"C": 0.62, "H": 0.07, "O": -1.2, "N": -1.3, "S": 0.36}, "charges_of_unlike_sites_e": {"C1": -0.17, "C2": 1.56, "C3": -0.16, "C4": 1.56, "C5": 0.34}, "mean_basin_volumes_Å3": {"C": 7.9, "H": 6.5, "O": 18.1, "N": 11.1, "S": 24.3}}, "structure": {"cell": {"a": 8.638, "b": 5.11, "c": 14.127, "beta": 122.37}, "sites": [["C", "4e", 0.0375, 0.179, 0.0896], ["C", "4e", 0.1024, 0.1615, 0.6927], ["C", "4e", 0.1607, 0.5118, 0.6145], ["C", "4e", 0.3068, 0.009, 0.2362], ["C", "4e", 0.36, 0.1886, 0.8913], ["H", "4e", 0.2681, 0.1974, 0.9222], ["H", "4e", 0.4096, -0.0105, 0.8976], ["H", "4e", 0.4755, 0.1802, 0.4397], ["O", "4e", 0.029, 0.53, 0.2021], ["O", "4e", 0.4352, 0.6377, 0.7901], ["N", "4e", 0.264, 0.2269, 0.2761], ["S", "4e", 0.169, 0.758, 0.5323]], "relaxed_in": "r²SCAN+rVV10", "starting_structure": "a measured one from the Crystallography Open Database"}, "ground_state": {"method": "r²SCAN+rVV10", "program": "our DFT code", "energy_above_hull_meV_per_atom": 260, "magnetic_order": "none"}, "notes_on_the_results": {"notes": ["The remaining notes are on the crystal's structure and ground state.", "Its volume ends 7% smaller than in the measured structure from which it began. The calculation leaves out thermal and zero-point expansion.", "In our tests on crystals of molecules, so narrow a gap in r²SCAN+rVV10 was typically 25 to 40% narrower than HSE06's, which may itself be too narrow."]}, "run_times": {"this_property": ["Our DFT code, r²SCAN+rVV10 single point with Bader charges (48 atoms, 80 k-points): 28 s on 16 vCPUs (Intel Xeon)."]}}